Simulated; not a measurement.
{"formula": "K2SmBiSe4", "space_group": "P2/m", "property": "orbital make-up of the electronic states", "method": {"name": "r²SCAN+rVV10, with Löwdin's projections of the states", "program": "our DFT code", "known_error": "In our tests on 61 crystals, our DFT code and VASP agreed within 0.05 eV on a centre and 1 point on a share nine times in ten, but another choice of orbitals often changes a share by 10 to 60% of itself, and typically moves a centre by 0.1 eV, or by 0.3 for an early metal's d and 0.7 for a metal's p."}, "notes": ["Our DFT code projects the states on free atoms' orbitals, made orthogonal by Löwdin's method, and our own script averages over energy, so counts and shares are approximate.", "A shell's centre is the mean energy of the middle 80% of its filled states, over all its element's atoms, and its marks are the means around their 10% and 90% points. Its count includes its share of the bonds, so a formally empty shell has one too.", "Energies are from the valence-band top, and states are counted down to −17 eV. A shell may have gaps between its marks, so its centre is a mean and needn't be a level. Weight in a distant band can pull a mark far out, and the centre too.", "The shares of the highest filled and the lowest empty state are means over any states that are degenerate with them. Those within 0.3 eV can differ, since a flatter band nearby can outweigh that state.", "The rest of the states lies in shells that aren't named, such as most elements' outer s, or in no orbital, as between the atoms. Most metals' empty p shells aren't projected on, so their neighbours' counts and shares take in part of that weight.", "The d shell of Sm is wide enough to take in part of the neighbours' states, so its weight in the filled states can be too high.", "These states are calculated without spin–orbit coupling, which would split Bi 6p and Se 4p.", "The remaining notes are on the crystal's structure and ground state.", "Sm is calculated as trivalent, with its 4f electrons held in the core, so their moment and levels are left out. Its PAW file is pslibrary's, regenerated with an added f projector that was set by agreement with VASP.", "Sm's empty 4f level may really lie below the conduction band, and narrow the gap.", "Without spin–orbit coupling, the gap in r²SCAN+rVV10 of a compound of Pb, Bi or Po can be far wider than the real one, as it is in PbTe and Bi₂Te₃.", "With spin–orbit coupling a gap in r²SCAN+rVV10 is usually too narrow, so it needn't be nearer the real one than the gap without.", "The ground state's values with spin–orbit coupling are our DFT code's without it, plus the changes that VASP finds in r²SCAN, since our DFT code can't add it with our PAW files that hold 4f electrons in the core."], "caution": "The crystal's structure or ground state is in some doubt; see the notes after the results.", "structure": {"cell": {"a": 7.398, "b": 4.255, "c": 7.961, "beta": 107.9}, "sites": [["K", "1a", 0, 0, 0], ["K", "1e", 0.5, 0.5, 0], ["Sm", "1f", 0, 0.5, 0.5], ["Bi", "1g", 0.5, 0, 0.5], ["Se", "2m", 0.2354, 0, 0.7125], ["Se", "2n", 0.2595, 0.5, 0.2855]], "relaxed_in": "r²SCAN+rVV10", "starting_structure": "a calculated one from the Alexandria database"}, "values": {"filled_shells": {"K 3p": {"electrons_per_atom": 6.0, "centre_eV": -13.1, "lower_mark_eV": -13.3, "upper_mark_eV": -12.8}, "Sm 5d": {"electrons_per_atom": 1.8, "centre_eV": null, "lower_mark_eV": null, "upper_mark_eV": -0.8}, "Bi 6s": {"electrons_per_atom": 2.0, "centre_eV": -9.68, "lower_mark_eV": -12.7, "upper_mark_eV": -3.1}, "Bi 6p": {"electrons_per_atom": 2.2, "centre_eV": null, "lower_mark_eV": null, "upper_mark_eV": -2.0}, "Se 4p": {"electrons_per_atom": 4.9, "centre_eV": -1.42, "lower_mark_eV": -3.0, "upper_mark_eV": -0.4}}, "shares_within_0.3_eV_of_the_valence_band_top_percent": {"Se 4p": 83, "Bi 6s": 10, "Sm 5d": 4, "Bi 6p": 1, "the rest": 2}, "shares_within_0.3_eV_of_the_conduction_band_bottom_percent": {"Bi 6p": 57, "Se 4p": 18, "Sm 5d": 3, "the rest": 22}, "shares_of_the_highest_filled_state_percent": {"Se 4p": 86, "Bi 6s": 12, "the rest": 2}, "shares_of_the_lowest_empty_state_percent": {"Bi 6p": 59, "Se 4p": 15, "the rest": 25}}, "ground_state": {"method": "r²SCAN+rVV10", "program": "our DFT code", "energy_above_hull_meV_per_atom": 0, "magnetic_order_without_4f_moments": "none"}, "notes_on_the_results": {"notes": ["Part of Sm 5d lies far down, among the s bands, which pull its lower mark down to −10.5 eV, and can pull its centre too, which comes out at −2.51 eV, so neither is given as a value.", "Part of Bi 6p lies far down, among the s bands, which pull its lower mark down to −9.8 eV, and can pull its centre too, which comes out at −3.38 eV, so neither is given as a value.", "The highest energy at which K 3p holds most of the states is −12.91 eV, with no empty range between that and the next filled states.", "The remaining notes are on the crystal's structure and ground state.", "The ground state's band edges weren't searched for again with spin–orbit coupling, so its gap with that may be too wide."]}, "run_times": {"this_property": ["Our DFT code, r²SCAN+rVV10 single point with density of states (8 atoms, 96 k-points, 832-point k-mesh for the density of states): 41 s on 16 vCPUs (Intel Xeon)."]}}